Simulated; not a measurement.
{"formula": "NH4Sn(HPO4)F", "space_group": "Pnma", "property": "relaxed structure and formation energy", "method": {"name": "r²SCAN+rVV10", "program": "dft", "known_error": "On molecular and organic crystals with hydrogen in our tests, none with a Hubbard U, it put 14 formation energies 0.1 eV per atom below their measured enthalpies, and made volumes 5% too small, on average. Its competing phases and elements may have used any of our builds. Put on one zero, their energies agreed within 0.13 meV per atom in nine of ten, but about one magnetic run in fifty ended in another state."}, "notes": ["The values with spin–orbit coupling rest on a further run, with no atom moved. All the others leave it out.", "The hull is built from a list of measured and predicted phases of these elements, in the same method. Most of those were relaxed by a learned potential and then loosely by DFT, which in a few left the potential's cell as it was.", "The formation energy leaves out zero-point energy, which matters with so much hydrogen, and in our tests those of compounds rich in N–H bonds lay 0.06 to 0.19 eV per atom below their measured enthalpies.", "A label such as H1 counts that element's sites, in the structure's order.", "Our list of phases has no other structure of this formula, so none was compared.", "The gap in r²SCAN+rVV10 is typically 20 to 30% too narrow, by our tests."], "structure": {"cell": {"a": 6.648, "b": 5.277, "c": 14.779}, "sites": [["N", "4c", 0.2024, 0.25, 0.0011], ["H", "4c", 0.0689, 0.25, 0.0365], ["H", "4c", 0.3202, 0.25, 0.0458], ["H", "4c", 0.4541, 0.25, 0.6685], ["H", "8d", 0.2116, 0.0903, 0.9619], ["Sn", "4c", 0.1491, 0.25, 0.2993], ["P", "4c", 0.1246, 0.25, 0.6617], ["O", "4c", 0.1377, 0.25, 0.7646], ["O", "4c", 0.3444, 0.25, 0.6211], ["O", "8d", 0.0186, 0.014, 0.6233], ["F", "4c", 0.3354, 0.25, 0.4105]], "relaxed_in": "r²SCAN+rVV10", "before_relaxation": {"source": "a measured one from the Crystallography Open Database", "space_group": "Pnma", "cell": {"a": 6.673, "b": 5.336, "c": 15.291}, "sites": [["N", "4c", 0.2112, 0.25, 0.0043], ["H", "4c", 0.088, 0.25, 0.036], ["H", "4c", 0.311, 0.25, 0.046], ["H", "4c", 0.447, 0.25, 0.668], ["H", "8d", 0.218, 0.116, 0.968], ["Sn", "4c", 0.1591, 0.25, 0.3051], ["P", "4c", 0.1165, 0.25, 0.6631], ["O", "4c", 0.124, 0.25, 0.7623], ["O", "4c", 0.3363, 0.25, 0.6257], ["O", "8d", 0.0138, 0.0169, 0.6248], ["F", "4c", 0.3369, 0.25, 0.4127]]}}, "values": {"formation_energy_eV_per_atom": -1.484, "energy_above_hull_meV_per_atom": 0, "cohesive_energy_eV_per_atom": 4.24, "band_gap_eV": 3.1, "gap_is_direct": false, "least_direct_gap_eV": 3.49, "density_g_per_cm3": 3.22, "volume_Å3_per_atom": 9.97, "magnetic_order": "none", "formation_energy_with_spin_orbit_eV_per_atom": -1.482, "band_gap_with_spin_orbit_eV": 3.09, "least_direct_gap_with_spin_orbit_eV": 3.47, "dimensions_of_bonding": 1, "is_polar": false, "nearest_neighbours_Å": {"H–O": 1.01, "N–H": 1.02, "P–O": 1.52, "H–F": 1.74, "Sn–F": 2.06}, "neighbours": {"N": "4 H (3 at 1.02 and 1 at 1.03 Å)", "H1": "1 N at 1.03 Å, facing 1 F at 1.74 Å (N–H···F 176°)", "H2": "1 N at 1.02 Å, facing 2 O at 2.10 Å (N–H···O 138°)", "H3": "1 O at 1.01 Å, facing 1 O at 1.57 Å (O–H···O 175°)", "H4": "1 N at 1.02 Å, facing 1 F at 1.97 Å (N–H···F 163°)", "Sn": "1 F at 2.06 Å and 2 O at 2.12 Å [SnFO₂ trigonal pyramid]", "P": "4 O (1 at 1.52, 2 at 1.54 and 1 at 1.58 Å)", "O1": "1 P at 1.52 Å", "O2": "1 H at 1.01 Å and 1 P at 1.58 Å", "O3": "1 P at 1.54 Å and 1 Sn at 2.12 Å (P–O–Sn 125°)", "F": "1 H at 1.74 Å (bonded to another atom) and 1 Sn at 2.06 Å"}, "shortest_distances_of_other_pairs_Å": {"Sn–Sn": 3.63}, "lowest_mixture_of_other_formulas": [{"formula": "(NH4)2HPO4", "space_group": "P2_1/c", "share_of_atoms": 0.41, "formation_energy_eV_per_atom": -1.097, "structure_is_from": "the Materials Project"}, {"formula": "SnHPO4", "space_group": "P2_1/c", "share_of_atoms": 0.359, "formation_energy_eV_per_atom": -1.905, "structure_is_from": "the Materials Project"}, {"formula": "(NH4)2SnF6", "space_group": "P-3m1", "share_of_atoms": 0.218, "formation_energy_eV_per_atom": -1.547, "structure_is_from": "the Materials Project"}, {"formula": "Sn", "share_of_atoms": 0.013}], "energy_above_that_mixture_meV_per_atom": -13}, "measured": ["Measured at an unlisted temperature: a = 6.673 Å, b = 5.336 Å and c = 15.291 Å (Zhurnal Neorganicheskoi Khimii 47, 931, 2002; COD 1531547). The relaxed volume is 4.8% smaller. In the measured cell, the relaxed fractional coordinates put every atom but H within 0.12 Å of its measured place, and every H within 0.18 Å. A measured place of H is often rough, above all where it was found with X-rays, which hardly see H and put it too near the atom that it is bonded to.", "Measured: volume 10.47 Å³/atom (diffraction)."], "notes_on_the_results": {"notes": ["DFT reaches this structure both by itself and after a learned potential has taken the relaxation's first steps. No distortion of lower symmetry was looked for, except any that an order of spins or orbitals brings, so the crystal may be unstable against one.", "Through its 2 O and 1 F, Sn shares corners with 2 P. Through its 4 O, P shares corners with 2 Sn. That count leaves out N.", "The strongest bonds, judged by their lengths, form chains and separate NH₄ groups, and the shortest contact between those is H–O at 1.57 Å. That joins two of one kind of part, and not parts of different kinds. Between atoms other than H it is O–O at 2.58 Å.", "The formation energy is relative to N₂ molecules, H₂ molecules, grey Sn, black P (measured enthalpies usually start from red P or else from white P, which lies higher), O₂ molecules and F₂ molecules.", "The relaxed crystal is itself among the listed phases, one from the Materials Project, and the Materials Project or the COD lists a sample in its space group.", "No moments survive from a start with parallel spins.", "The band gap is indirect, from the zone-boundary point k = (0, 0.5, 0) to Γ. The least direct gap lies at Γ. Here k is in the reciprocal axes of the conventional cell."]}, "run_times": {"relaxation_and_ground_state": ["The learned potential PET-MAD, first guess at the structure, which DFT may not use (52 atoms): 25 s on 4 vCPUs (Intel Xeon).", "r²SCAN+rVV10 single point, 2 runs (52 atoms, spin-polarised): 13 s (18 k-points) and 15 s (24 k-points) on 16 vCPUs (AMD EPYC).", "r²SCAN+rVV10 single point (52 atoms, 12 k-points): 18 s on 4 vCPUs (AMD EPYC).", "r²SCAN+rVV10 relaxation, 3 runs (52 atoms): from 16 s (80 k-points, 2 steps) to 30 s (24 k-points, 11 steps) on 16 vCPUs, summing to 69 s.", "r²SCAN+rVV10 single point with band energies, 2 runs (52 atoms, 24 k-points): 12 s (bands at 8 k-points) and 19 s (bands at 48 k-points) on 16 vCPUs (AMD EPYC).", "r²SCAN+rVV10+SOC single point with band energies (52 atoms, 12 k-points, bands at 12 k-points): 80 s on 16 vCPUs (Intel Xeon).", "Together these used 58 vCPU-minutes."]}}